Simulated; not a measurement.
{"formula": "Sr3N2", "space_group": "C2/m", "property": "effective masses", "method": {"name": "r²SCAN without spin–orbit coupling or phonons, as the bare bands' conductivity masses, averaged over each edge's carriers at 300 K", "program": "The DFT code and BoltzTraP2 26.3.1", "known_error": "In our tests against HSE06 with spin–orbit coupling, r²SCAN's mean masses were 8% off for the electrons of 12 semiconductors and 13% off for the holes of nine, which were mostly too light."}, "notes": ["A carrier's mass is the harmonic mean over directions.", "The distance to the next band is the least at one k-point, among the states within 0.1 eV of the edge.", "Coordinates of k are in the reciprocal axes of the conventional cell.", "The remaining notes are on the crystal's structure and ground state.", "The gap in r²SCAN is typically 20 to 30% too narrow, by our tests."], "structure": {"cell": {"a": 15.897, "b": 4.059, "c": 10.064, "beta": 100.67}, "sites": [["Sr", "2a", 0, 0, 0], ["Sr", "4i", 0.0273, 0, 0.658], ["Sr", "4i", 0.2913, 0, 0.3815], ["Sr", "4i", 0.3277, 0, 0.0385], ["Sr", "4i", 0.3717, 0, 0.7262], ["N", "4i", 0.1419, 0, 0.4881], ["N", "4i", 0.1802, 0, 0.128], ["N", "4i", 0.4704, 0, 0.1899]], "relaxed_in": "r²SCAN", "starting_structure": "a guess, made by putting other elements into another crystal's structure, and relaxing or resizing it with learned potentials"}, "values": {"electron_mass_mₑ": 0.28, "electron_masses_by_direction_mₑ": {"along a": 0.25, "along b": 0.28, "normal to the ab plane": 0.3}, "electron_density_of_states_mass_mₑ": 0.27, "effective_density_of_conduction_states_at_300_K_per_cm3": 3.5e+18, "conduction_bottom_at": "Γ", "distance_to_the_next_conduction_band_eV": 0.96, "hole_mass_mₑ": 1.9, "hole_masses_by_direction_mₑ": {"along b": 1.5, "along c": 1.5, "normal to the bc plane": 4.7}, "hole_density_of_states_mass_mₑ": 2.0, "effective_density_of_valence_states_at_300_K_per_cm3": 6.8e+19, "valence_top_at": "zone-boundary point k = (1, 0, 0)", "distance_to_the_next_valence_band_eV": 0.05}, "ground_state": {"method": "r²SCAN", "program": "dft", "energy_above_hull_meV_per_atom": 56, "magnetic_order": "none"}, "notes_on_the_results": {"notes": ["The remaining notes are on the crystal's structure and ground state.", "Another structure of this formula, one from the Materials Project in space group Ia-3, lies 35 meV per atom below the crystal."]}, "run_times": {"this_property": ["r²SCAN single point with band energies, 6 runs (15 atoms, 36 k-points): from 10 s (bands at 56 k-points) to 29 s (bands at 320 k-points) on 16 vCPUs (Intel Xeon), summing to 1.9 min.", "BoltzTraP2, band interpolation and Boltzmann transport (15 atoms, 7 bands, 650 irreducible k-points): 35 s on 4 vCPUs (AMD EPYC).", "Together these used 32 vCPU-minutes."]}}